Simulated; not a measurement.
{"formula": "Pu3SeBr7", "space_group": "P3m1", "property": "refractive index and optical absorption", "method": {"name": "r²SCAN+rVV10 by independent particles, moved to HSE06's gap, without excitons, local fields, phonons or spin–orbit coupling", "program": "dft", "known_error": "We have no test on magnets, and in our tests on 54 other crystals with direct gaps over 1.2 eV, it missed the refractive index measured below the gap by 3% on average."}, "notes": ["Spin–orbit coupling, which is left out, splits a partly filled f shell, and may change the gap and this spectrum markedly.", "The onsets share the error of HSE06's gap. We have no test on such magnets, and in our tests on four magnetic dioxides of actinides HSE06 missed the measured gap by 0.3 eV on average.", "The remaining notes are on the crystal's structure and ground state.", "A partly filled 5f shell has several states in r²SCAN, and a calculation can end in one that is up to 0.1 eV per atom above the lowest, with another gap and another ranking of the magnetic orders.", "r²SCAN puts the filled 5f levels of plutonium too high and the empty ones too low, so the real gap may be much wider than r²SCAN's, as it was by 1.5 to 2 eV in our tests of three dioxides.", "With spin–orbit coupling a gap in r²SCAN+rVV10 is usually too narrow, so it needn't be nearer the real one than the gap without.", "r²SCAN+rVV10 can choose the wrong magnetic order, or give one to a crystal that really has none."], "caution": "Some of these results are doubtful; see the notes after them.", "structure": {"cell": {"a": 8.504, "c": 6.249}, "sites": [["Pu", "3d", 0.1621, 0.8379, 0], ["Se", "1a", 0, 0, 0.2402], ["Br", "1b", "1/3", "2/3", 0.7383], ["Br", "3d", 0.4933, 0.5067, 0.2445], ["Br", "3d", 0.8378, 0.1622, 0.7442]], "relaxed_in": "r²SCAN+rVV10", "starting_structure": "a calculated one from the Alexandria database"}, "values": {"refractive_index_at_long_wavelengths": 1.92, "electronic_permittivity": 3.7, "refractive_index_at_589_nm": 1.99, "refractive_index_at_589_nm_by_polarisation": {"across c": 2.05, "along c": 1.86}, "birefringence_at_long_wavelengths": 0.142, "birefringence_at_589_nm": 0.183, "abbe_number": 16, "onset_of_direct_absorption_at_1_per_μm_eV": 2.99, "onset_above_band_gap_eV": 0.06, "onset_of_direct_absorption_at_10_per_μm_eV": 3.42, "direct_absorption_at_589_nm_per_μm": 0, "efficiency_of_an_ideal_solar_cell_0.5_μm_thick_by_direct_absorption_percent": 4.4}, "ground_state": {"method": "r²SCAN+rVV10", "program": "dft", "energy_above_hull_meV_per_atom": 75, "magnetic_order": "ferromagnetic", "kind_of_order_is_decided_in_this_method": false}, "notes_on_the_results": {"notes": ["Every transition is moved up by 2.08 eV, which makes the least direct gap 2.99 eV, as in HSE06. The band gap in HSE06 is 2.93 eV, and without phonons nothing is absorbed between the two.", "The transition across r²SCAN+rVV10's least direct gap, at H, is forbidden or nearly so: its Kane energy 2|p|²/m is under 0.01 eV. No transition at that point up to 3.0 eV higher has a mean Kane energy of 1 eV.", "Some polarisation reaches 1 per μm at 2.99 eV, and at 3.35 eV all of them do, a spread of 0.36 eV. By axis, it is first reached at 2.99 eV across c and 3.35 eV along c.", "Up to 10 eV, the mean ε₂, smoothed by 0.1 eV, has peaks of 1.0 at 3.7 eV, 1.9 at 5.2 eV, 2.8 at 6.8 eV and 4.7 at 9.0 eV.", "Sunlight (AM1.5G) offers 2.2 mA/cm² above the band gap of 2.93 eV, of which a film 500 nm thick on a mirror, with no reflection at its front, absorbs 1.8 by direct transitions. With only the radiative loss of a perfect absorber with that gap, a film's efficiency would be 4.4%. That is as uncertain as the absorption near the edge.", "The shift exceeds the gap that it corrects, so the strength of the absorption near the edge is uncertain. Where that absorption is strong, the index is uncertain too, even at long wavelengths. In a magnet one shift for all transitions is crude, and those within an ion's own shell, which colour many such crystals, are missing. Local fields would lower the index and the absorption most for light polarised perpendicular to its layers. In our tests on four layered semiconductors, that index less the one within the layers was 0.2 to 0.6 too high, so a large birefringence may be half the real one, and a small one many times too small or of the wrong sign. With Pu, spin–orbit coupling could lower the edge by anything from almost nothing to about 1.2 eV, and no value from this spectrum is corrected for that. If p, d or f levels of Pu form a band edge, spin–orbit coupling mixes them, which can brighten a weak or forbidden transition, though not one that parity forbids, and can shrink the spread between polarisations. r²SCAN+rVV10 misplaces the f levels of Pu, so the transitions from or to them are unreliable.", "The remaining notes are on the crystal's structure and ground state.", "The ground state's moments on plutonium are the spins alone, without the orbital moments that spin–orbit coupling brings. The real moments on plutonium, and their order, may be quite different, or they may vanish.", "The magnetic order is undecided, since the lowest states are too close to rank with confidence."]}, "run_times": {"this_property": ["HSE06 single point with band energies (11 atoms, 36 k-points, bands at 2 k-points, spin-polarised): 5.2 min on 16 vCPUs (Intel Xeon).", "HSE06 single point with band energies (11 atoms, 36 k-points, bands at 2 k-points, spin-polarised): 2.2 min on 32 vCPUs (AMD EPYC).", "PBEsol+U single point, 2 runs (11 atoms, 9 k-points, spin-polarised): 25 to 37 s each on 4 vCPUs (Intel Xeon).", "PBEsol+U search for the lowest filling of the orbitals (11 atoms, 9 k-points, spin-polarised, light settings): 59 s on 4 vCPUs (Intel Xeon).", "r²SCAN+rVV10 single point with independent-particle optics, 2 runs (11 atoms, 150 k-points, spin-polarised): 2.0 min (1 k-point for the optics, 55 empty bands) and 11 min (103 empty bands, k·p interpolation between the k-points) on 16 vCPUs (Intel Xeon).", "Together these used 6.2 vCPU-hours."]}}